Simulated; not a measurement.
{"material": "amorphous Hf₃₆Ta₂₉Al₁₈Zr₁₇ oxide", "nominal_atomic_percent": {"Al": 5.89, "Hf": 11.78, "O": 67.27, "Ta": 9.49, "Zr": 5.56}, "how_its_cells_were_made": "The learned potential PET-MAD-S 1.6 cooled 6 melts of about 102 atoms (starting temperature 4200 to 4500 K) at 91 to 99 K/ps, with its pressure corrected to DFT's, to 45% of their starting temperature, and then to 300 K in a few ps. VASP, in r²SCAN+rVV10 without spin, then relaxed each glass's atoms and volume at 0 K. Springs kept the hot anions from pairing. So fast a quench leaves more disorder than a real glass has, and the composition may really crystallise or unmix.", "cell": "Number 5 of 6. One cell's values scatter about the glass's.", "atoms_in_the_cell": {"Al": 6, "Hf": 12, "O": 68, "Ta": 10, "Zr": 5}, "structure": {"method": "A learned potential's quench, last relaxed in r²SCAN+rVV10 by our DFT code.", "cubic_cell_side_angstrom": 10.828, "positions_angstrom": {"Al": [[8.93, 10.2, 1.98], [7.93, 10.11, 9.97], [0.61, 10.25, 8.21], [9.54, 3.71, 3.13], [6.79, 2.35, 9.1], [5.32, 0.26, 0.37]], "Hf": [[2.62, 6.05, 9.4], [3.6, 1.29, 8.63], [0.15, 5.7, 6.42], [4.98, 4.4, 0.27], [10.39, 0.72, 4.46], [8.72, 7.73, 3.25], [4.97, 8.24, 10.64], [6.15, 5.79, 8.32], [3.31, 10.69, 4.11], [9.9, 1.92, 0.11], [5.64, 2.62, 5.89], [10.33, 7.98, 10.55]], "O": [[6.07, 4.58, 6.26], [9.99, 7.22, 7.18], [8.76, 8.72, 9.28], [0.99, 8.7, 1.1], [3.85, 7.62, 6.67], [7.25, 6.79, 6.54], [9.21, 6.2, 10.46], [3.81, 3.52, 5.32], [2.13, 10.38, 2.49], [0.53, 1.0, 1.05], [7.37, 2.42, 7.26], [1.42, 3.97, 5.8], [6.37, 9.75, 10.62], [2.01, 3.83, 2.66], [3.46, 9.97, 6.08], [10.73, 2.55, 3.75], [1.75, 5.83, 7.67], [10.56, 4.36, 8.01], [8.52, 0.74, 3.17], [9.24, 8.37, 1.3], [3.25, 7.79, 9.88], [10.28, 5.08, 2.37], [7.28, 6.42, 3.68], [5.17, 10.07, 4.07], [10.37, 9.97, 3.02], [0.61, 9.85, 9.91], [8.03, 5.13, 8.29], [10.63, 7.4, 3.64], [10.26, 1.7, 8.84], [4.33, 6.13, 4.61], [8.53, 8.7, 5.03], [6.23, 0.85, 1.73], [4.38, 5.22, 2.02], [2.03, 6.69, 2.32], [6.6, 9.67, 6.53], [8.57, 0.51, 5.59], [6.23, 3.47, 1.51], [2.97, 4.59, 10.73], [4.27, 10.09, 8.66], [7.71, 0.64, 8.87], [3.65, 1.75, 3.53], [10.79, 3.76, 10.74], [2.92, 8.44, 3.89], [7.87, 3.74, 3.92], [4.19, 5.49, 8.02], [5.33, 1.54, 9.95], [1.64, 1.14, 4.87], [3.9, 10.04, 0.55], [8.85, 0.12, 0.39], [4.86, 1.36, 7.05], [10.39, 1.92, 6.3], [9.34, 5.21, 5.34], [5.6, 6.18, 10.39], [4.94, 7.83, 1.79], [0.91, 6.42, 10.48], [1.34, 8.78, 7.6], [5.84, 7.9, 8.52], [2.81, 3.07, 8.14], [9.81, 10.22, 7.46], [6.37, 1.65, 4.34], [5.87, 3.9, 9.24], [1.72, 0.73, 7.82], [1.68, 6.66, 5.41], [2.6, 1.13, 10.38], [8.28, 3.06, 9.97], [7.55, 9.3, 2.75], [0.99, 9.57, 4.92], [8.86, 2.75, 1.73]], "Ta": [[2.25, 2.84, 4.22], [7.5, 5.4, 5.2], [7.13, 2.24, 2.58], [8.91, 1.19, 7.34], [1.86, 10.56, 0.54], [9.33, 4.64, 9.51], [4.94, 9.12, 7.27], [1.12, 8.56, 3.01], [2.15, 8.47, 6.0], [3.9, 6.75, 2.89]], "Zr": [[7.06, 10.33, 4.43], [1.09, 5.01, 1.3], [3.31, 5.38, 6.22], [8.5, 8.43, 7.07], [0.97, 2.68, 7.6]]}}, "density": {"method": "The volume that VASP's r²SCAN+rVV10 gave after the learned potential's quench.", "known_error": "It was 4% from the measured density (root mean square) in 45 oxide glasses and dense films.", "g_per_cm3": 7.4}, "thermal_conductivity": {"method": "Calculated by the harmonic theory of Allen and Feldman, in r²SCAN+rVV10 without spin, by our plane-wave PAW DFT code. That relaxed the cell's atoms again at its volume, to 0.003 eV/Å, and found its force constants by perturbation theory, at 500 eV and Γ. They were interpolated to 4×4×4 wavevectors, with the long-ranged forces of the Born charges. A mode's diffusivity sums its couplings to the others by the heat flux, and we gave that sum's delta function a Gaussian's standard deviation of 1.1 meV, which is four spacings of the lower half of the modes. The modes have Bose–Einstein statistics, and the structure is frozen at every temperature. Anharmonicity, the long free paths of sound waves, any electrons' heat and a film's interfaces are left out.", "known_error": "It usually reads low, and it failed its check on films. For about 55 bulk oxide glasses at room temperature, it gave a median 0.8 of the measured value, and 0.65 to 1.1 for eight in ten. About a quarter of those were measured as diffusivities, which we multiplied by our own heat capacities. For 19 oxide and nitride films the median was 0.8 too, but that range was 0.5 to 1.6, and it predicted the changes between one laboratory's films no better than assuming none. In–Zn and In–Ga–Zn oxides read 0.45 to 0.75, and no oxide of Hf or Zr could be checked. Other temperatures are nearly unchecked, and the cold values can be much lower still, as Si₃N₄'s was at 100 K.", "at_300_k_w_per_m_k": 0.778, "along_x_y_and_z_at_300_k_w_per_m_k": [0.764, 0.766, 0.803], "by_temperature_w_per_m_k": {"100 K": 0.366, "150 K": 0.512, "200 K": 0.626, "250 K": 0.713, "300 K": 0.778, "400 K": 0.863, "500 K": 0.913, "600 K": 0.943}}, "dielectric_response": {"method": "Perturbation theory in r²SCAN+rVV10 by our DFT code, on a shifted 2×2×2 mesh, with the ions' part from the harmonic modes at Γ. One soft mode can dominate that part in a cell.", "known_error": "These weren't themselves checked against measurements. In 356 oxide cells both constants were a median 2% above those of a method in VASP, whose static constant erred by about 25% against measured oxides. That one was 1.6 to 1.8 times too high for five of nine films with much La or Zr, and only 0.4 to 0.6 of the four highest measured constants, those of Nb₂O₅, SrTa₂O₆, LaLuO₃ and a bismuth borate.", "electronic_dielectric_constant": 4.16, "static_dielectric_constant": 18.1, "mean_born_charges_e": {"Al": 3.06, "Hf": 5.15, "O": -2.39, "Ta": 5.59, "Zr": 5.23}}, "run_times": ["r²SCAN+rVV10 relaxation, perturbation theory with a field and Allen–Feldman sums in our DFT code (101 atoms): 635 s on 16 vCPUs (AMD EPYC)."]}